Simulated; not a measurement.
{"formula": "Ru2Ge3", "space_group": "P-4c2", "property": "the gap in a hybrid made for molecules, with unscreened exchange at long range", "method": {"name": "a long-range corrected hybrid, starting from the crystal as relaxed in r²SCAN", "program": "dft", "settings": {"hybrid": "LC-wPBE"}, "run_in": "LC-ωPBE", "as_run": ["The DFT code calculated the crystal as relaxed in r²SCAN, with no atom moved, in LC-ωPBE, which has no exact exchange at short range and 100% at long range, on PBE."], "in_general": "CAM-B3LYP (Yanai et al., 2004) and LC-ωPBE (Vydrov and Scuseria, 2006) lack a crystal's screening. Spin–orbit coupling and zero-point motion are left out. Allowing for those, in our tests CAM-B3LYP's gaps were 1 to 3 eV too wide in semiconductors and main-group oxides, and LC-ωPBE's 4 to 5, reaching 5 and 7 with partly filled d shells. CAM-B3LYP was within about 1 eV in alkali halides and alkaline-earth fluorides. The DFT code gives the levels and the moments. Our own scripts find the band edges, taking levels between the k-mesh's points from a like hybrid of shorter range."}, "notes": ["The DFT code calculated the crystal as relaxed in r²SCAN, with no atom moved, in LC-ωPBE, which has no exact exchange at short range and 100% at long range, on PBE."], "structure": {"cell": {"a": 5.736, "c": 9.278}, "sites": [["Ru", "2a", 0, 0, 0.25], ["Ru", "2d", 0.5, 0.5, 0], ["Ru", "4i", 0, 0.5, 0.1233], ["Ge", "4e", 0.3265, 0.3265, 0.25], ["Ge", "8j", 0.1517, 0.2823, 0.9143]], "relaxed_in": "r²SCAN", "starting_structure": "a calculated one from the Materials Project"}, "values": {"band_gap_by_LC-ωPBE_in_eV": 4.71}, "notes_on_the_results": {"notes": ["Band gap (LC-ωPBE): 4.71 eV, direct, at Γ. r²SCAN's own gap is 0.46 eV, and direct."]}, "run_times": {"this_calculation": ["LC-ωPBE single point (20 atoms, 75 k-points): 3.0 min on 16 vCPUs (AMD EPYC).", "The DFT code, double-range-separated hybrid single point with band energies (20 atoms, 75 k-points, bands at 4 k-points): 7.1 min on 16 vCPUs (AMD EPYC).", "Together these used 2.7 vCPU-hours."]}}